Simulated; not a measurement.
{"series": "Sharp joins of CuAl2 and rock-salt TaN", "what_changes": "their faces or their orientation, and with those the strains of the match", "about": "These values are gathered from the members' own records, and the series may have further members that aren't given here. A pair of members is compared in the methods that have both. The methods disagree on it if two put it in opposite orders, each by more than any stated margin, and it's otherwise too close to tell if one is within that margin. Signs are counted likewise. A percentage is null where the mean size is within the margin. Agreement between methods doesn't show that they're right.", "quantities": [{"quantity": "the specific resistance at 300 K, in fΩ m²"}, {"quantity": "the work of adhesion (the least, where several interfaces were parted), in J/m²", "methods_and_checks": ["Plane-wave DFT, at 0 K, with the other methods as single points. Works of adhesion missed our lab check, on 12 similar pairs, nearly all with Cu. Clean cells at 0 K differed from the measurements, most of which were made hot, by 99% of their size on average (10 too high)."], "members": [{"member": "N-terminated rock-salt TaN(111) | Al-terminated CuAl2(110)", "note": "7:3 cells of TaN:CuAl2, with their closest rows of metal atoms 17° apart and strains of up to 1.6%. The given form has 3 atoms added to the upper CuAl2's perfect face. That takes diffusion, so a real interface needn't reach it. At the TaN's face with the upper CuAl2, 1 of the outer plane's 7 Ta atoms in a repeat lies 1.4 Å out from its site, beyond the outer N plane's mean height. Its work is counted to the lower of two forms of the bare TaN, rebuilt or as cut, and so needn't be that of a quick cleavage. No cut within the TaN was tried, and one may be weaker.", "r²SCAN": 1.7, "PBEsol": 1.87, "RPBE": 1.08}, {"member": "Ta-terminated rock-salt TaN(111) | Al-terminated CuAl2(110)", "note": "7:3 cells of TaN:CuAl2, with their closest rows of metal atoms 17° apart and strains of up to 1.6%. The given form has 9 atoms added to the upper CuAl2's perfect face. That takes diffusion, so a real interface needn't reach it. The upper CuAl2 is Al-terminated as cut and when bare, but here its first layer is 6 Al + 2 Cu. These values are for the TaN's ideal Ta face. The lowest form that we found with N moved out from beneath such a face (3 N, where each plane has 7 sites) is 0.29 J/m² lower in r²SCAN (8% of that interface's work). Parting that form where it has such N takes 2.44 J/m² in r²SCAN, counted to bare TaN that keeps the moved N, and not to the ideal bare face, which mostly lies higher. Some atoms of a conductor's face have also moved by over 1 Å in it.", "r²SCAN": 3.64, "PBEsol": 3.73, "RPBE": 3.07}], "agreement": {"margin": 0.05, "all methods": {"on_each_member's_sign": {"agree": 2, "disagree": 0}, "on_each_pair's_order": {"agree": 1, "disagree": 0}}, "PBEsol against r²SCAN": {"on_each_member's_sign": {"agree": 2, "disagree": 0}, "on_each_pair's_order": {"agree": 1, "disagree": 0}, "mean_difference": 0.13, "mean_absolute_difference_as_percent_of_the_mean_size": 4.9, "mean_absolute_difference_in_changes_between_members_as_percent_of_their_mean_size": 4.1}, "RPBE against r²SCAN": {"on_each_member's_sign": {"agree": 2, "disagree": 0}, "on_each_pair's_order": {"agree": 1, "disagree": 0}, "mean_difference": -0.595, "mean_absolute_difference_as_percent_of_the_mean_size": 22.3, "mean_absolute_difference_in_changes_between_members_as_percent_of_their_mean_size": 2.6}}}]}